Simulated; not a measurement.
{"material": "amorphous Ge₃₆Hf₂₇Ta₂₆Si₁₁ oxide", "family": "optical oxide films and glasses", "design": {"base": "Ge", "second": "Hf", "second_percent": 27, "third": "Ta", "third_percent": 26, "fourth": "Si", "fourth_percent": 11}, "nominal_atomic_percent": {"Ge": 11.5, "Hf": 8.63, "O": 68.05, "Si": 3.51, "Ta": 8.31}, "method": "One cell of this glass, which learned potentials quenched from the melt and DFT then relaxed. One cell's values scatter about the glass's. Springs kept the hot anions from pairing. So fast a quench leaves more disorder than a real glass has, and the composition may really crystallise or unmix. VASP then calculated the cells in r²SCAN+rVV10 at one k-point, without spin. A cell counts as relaxed if no force is over 0.15 eV/Å. A learned potential proposes how the ions follow a strain or a field, and directions in which it slides are pinned. That can leave one cell's modulus a fifth too high. The moduli are Voigt's averages, an upper bound. Neighbours are counted within 1.32 times the cation's usual distance to its three nearest anions, and their means are over the cations. The mean bond length averages each kind of bond's median. The formation energy is from the elements' crystals and molecules, whose runs had their own cutoff and k-meshes, with no correction. The electrons' responses are plain r²SCAN's. The spectrum is of independent electrons on a finer mesh, with the empty bands raised by HSE06's shift. Tauc's line is fitted where α is 30,000 to 200,000 per cm, and no gap is given where it ends well below the cells' lowest transitions. The index is at 633 nm, from ε∞ in a finite field, with that spectrum's dispersion.", "check_against_measurements": {"summary": "Against measurements on dense films and bulk glasses of oxides and oxynitrides, this method's mean error, and its root-mean-square error in a change, were: density 1% low and 5% (45 cases); Young's modulus 18% low and 21% (29 cases); index 1% high and 3% (34 cases); dielectric constant κ 3% low and 37% (76 cases); Tauc gap 13% low and 23% (31 cases, and 1 with no value). Over amorphous materials of all sorts, they were 1% high and 2% for 50 bond lengths, and 1% high and 13% for 53 coordination numbers. No formation energy or thermal conductivity was compared.", "properties": {"density": {"bar": "met", "least_change_taken_as_resolved": "12%"}, "Young's modulus": {"bar": "missed, with an error in a change of 21% (23% among films), against a bar of 11% and 64% for predicting no change", "least_change_taken_as_resolved": "26%"}, "refractive index": {"bar": "missed, with an error in a change of 4.1% among films, against a bar of 3.5% and 19% for predicting no change", "least_change_taken_as_resolved": "7%"}, "dielectric constant κ": {"bar": "missed, with an error in a change of 37% (45% among films), against a bar of 15% and 90% for predicting no change", "least_change_taken_as_resolved": "57%"}, "Tauc gap": {"bar": "missed, with an error in a change of 23%, against a bar of 9% and 39% for predicting no change", "least_change_taken_as_resolved": "26%"}, "mean bond length": {"bar": "missed, with an error in a change of 2.7% among films, against a bar of 2% and 22% for predicting no change", "least_change_taken_as_resolved": "4%"}, "mean coordination number": {"bar": "missed, with an error in a change of 13% (15% among films), against a bar of 10% and 69% for predicting no change", "least_change_taken_as_resolved": "17%"}}}, "atoms_in_the_cell": {"Ge": 11, "Hf": 9, "O": 68, "Si": 4, "Ta": 8}, "density_g_per_cm3": 5.684, "youngs_modulus_gpa": 72.048, "mean_coordination": 5.062, "mean_bond_length_angstrom": 1.915, "formation_energy_ev_per_atom": -2.753, "bulk_modulus_gpa": 53.133, "shear_modulus_gpa": 28.276, "failures": [], "structure_from_the_learned_potential": {"cubic_cell_side_angstrom": 11.411, "positions_angstrom": {"Ge": [[7.785, 10.365, 9.637], [6.739, 6.678, 5.98], [2.86, 3.97, 7.108], [0.354, 2.216, 0.218], [11.017, 8.084, 4.175], [4.235, 9.045, 1.099], [3.526, 5.48, 9.934], [10.313, 4.735, 0.738], [7.041, 5.432, 11.072], [1.609, 4.048, 2.407], [9.31, 8.979, 1.887]], "Hf": [[6.038, 7.513, 8.939], [2.126, 8.579, 9.565], [4.844, 3.715, 0.939], [7.364, 2.642, 9.379], [2.97, 7.925, 3.939], [6.828, 0.593, 6.771], [4.57, 4.651, 4.236], [1.104, 7.076, 0.725], [7.88, 4.127, 2.503]], "O": [[9.384, 10.674, 2.08], [8.38, 1.953, 10.954], [0.22, 8.325, 10.465], [6.131, 5.435, 1.257], [2.784, 8.573, 0.219], [5.168, 6.123, 10.152], [6.344, 3.824, 10.831], [2.958, 2.453, 7.924], [1.08, 4.415, 4.034], [9.845, 6.536, 8.679], [10.785, 2.934, 5.42], [2.148, 6.483, 10.389], [7.257, 10.108, 6.316], [1.175, 8.652, 4.486], [5.453, 7.42, 6.974], [3.579, 3.65, 5.58], [1.717, 7.891, 7.732], [3.997, 8.098, 8.839], [1.278, 1.623, 10.294], [1.251, 2.495, 1.714], [2.01, 7.064, 2.42], [7.911, 10.818, 11.314], [5.641, 7.98, 1.025], [8.214, 7.556, 5.682], [6.025, 1.639, 5.143], [7.845, 8.538, 2.757], [3.9, 9.216, 2.786], [8.637, 0.924, 5.548], [7.747, 2.552, 7.312], [2.728, 0.349, 0.602], [10.848, 6.474, 4.901], [3.363, 4.128, 2.467], [10.636, 0.982, 0.68], [6.421, 9.36, 9.346], [4.918, 0.521, 7.329], [6.91, 10.836, 3.756], [1.211, 4.604, 6.868], [7.585, 0.456, 8.738], [1.865, 10.501, 9.711], [8.477, 4.837, 0.564], [4.524, 0.663, 2.726], [7.658, 5.973, 3.139], [5.48, 2.581, 8.758], [3.228, 6.348, 5.428], [8.173, 3.519, 4.388], [6.19, 8.026, 4.443], [7.619, 6.846, 10.221], [8.41, 4.344, 9.164], [5.017, 1.814, 0.569], [9.582, 4.704, 6.743], [7.397, 6.16, 7.662], [4.974, 10.545, 0.572], [10.874, 3.559, 10.975], [7.732, 1.732, 2.244], [3.765, 0.808, 9.686], [9.925, 4.036, 2.316], [3.426, 4.146, 11.018], [10.588, 6.35, 0.058], [3.479, 5.3, 8.142], [9.163, 9.317, 9.226], [10.775, 8.044, 2.356], [3.483, 8.937, 5.749], [4.618, 6.461, 3.244], [8.989, 8.417, 0.303], [9.726, 9.238, 4.557], [5.789, 3.409, 2.939], [0.79, 5.118, 1.292], [6.099, 5.217, 5.338]], "Si": [[2.378, 0.438, 10.4], [8.838, 5.421, 8.041], [4.289, 1.578, 8.37], [4.268, 0.492, 1.105]], "Ta": [[6.291, 7.167, 2.644], [6.234, 1.098, 3.428], [11.371, 4.74, 5.511], [3.395, 7.575, 6.905], [9.829, 7.774, 10.149], [8.792, 0.742, 0.908], [8.929, 2.694, 5.81], [7.812, 9.225, 4.761]]}}, "structure_relaxed_by_dft": {"cubic_cell_side_angstrom": 11.387, "positions_angstrom": {"Ge": [[7.746, 10.354, 9.642], [6.729, 6.69, 5.943], [2.836, 3.949, 7.103], [0.371, 2.224, 0.201], [11.008, 8.07, 4.162], [4.247, 9.011, 1.076], [3.509, 5.466, 9.921], [10.287, 4.728, 0.72], [7.013, 5.411, 11.026], [1.607, 4.063, 2.404], [9.284, 8.976, 1.879]], "Hf": [[6.031, 7.493, 8.921], [2.108, 8.54, 9.551], [4.829, 3.704, 0.94], [7.345, 2.628, 9.358], [2.999, 7.896, 3.94], [6.788, 0.606, 6.752], [4.554, 4.639, 4.243], [1.073, 7.097, 0.764], [7.857, 4.124, 2.49]], "O": [[9.385, 10.669, 2.093], [8.385, 1.953, 10.924], [0.214, 8.336, 10.46], [6.12, 5.414, 1.265], [2.768, 8.563, 0.229], [5.183, 6.07, 10.124], [6.331, 3.782, 10.826], [2.926, 2.438, 7.93], [1.102, 4.405, 4.042], [9.829, 6.531, 8.648], [10.772, 2.914, 5.396], [2.137, 6.469, 10.394], [7.235, 10.094, 6.327], [1.194, 8.623, 4.481], [5.436, 7.401, 6.965], [3.581, 3.624, 5.59], [1.705, 7.854, 7.717], [3.985, 8.03, 8.846], [1.283, 1.612, 10.251], [1.275, 2.509, 1.694], [2.024, 7.034, 2.432], [7.886, 10.808, 11.32], [5.644, 7.932, 0.975], [8.222, 7.56, 5.674], [5.993, 1.673, 5.137], [7.81, 8.548, 2.749], [3.961, 9.163, 2.778], [8.589, 0.916, 5.491], [7.75, 2.525, 7.3], [2.714, 0.332, 0.605], [10.813, 6.458, 4.868], [3.364, 4.148, 2.463], [10.636, 0.986, 0.681], [6.385, 9.343, 9.347], [4.875, 0.505, 7.294], [6.881, 10.829, 3.749], [1.191, 4.59, 6.874], [7.537, 0.466, 8.731], [1.881, 10.469, 9.671], [8.453, 4.828, 0.554], [4.488, 0.656, 2.74], [7.676, 5.985, 3.118], [5.47, 2.573, 8.703], [3.235, 6.301, 5.407], [8.148, 3.536, 4.377], [6.188, 8.002, 4.455], [7.612, 6.838, 10.193], [8.377, 4.344, 9.147], [5.01, 1.8, 0.587], [9.548, 4.692, 6.723], [7.377, 6.163, 7.642], [4.976, 10.523, 0.567], [10.87, 3.568, 10.92], [7.718, 1.752, 2.246], [3.782, 0.802, 9.682], [9.899, 4.007, 2.3], [3.409, 4.115, 10.991], [10.553, 6.35, 0.04], [3.458, 5.302, 8.12], [9.126, 9.314, 9.206], [10.768, 8.035, 2.333], [3.487, 8.892, 5.752], [4.621, 6.451, 3.246], [8.946, 8.404, 0.302], [9.716, 9.232, 4.532], [5.776, 3.396, 2.93], [0.76, 5.136, 1.304], [6.092, 5.212, 5.317]], "Si": [[2.383, 0.428, 10.374], [8.815, 5.418, 8.019], [4.267, 1.566, 8.347], [4.25, 0.48, 1.116]], "Ta": [[6.289, 7.153, 2.622], [6.201, 1.127, 3.42], [11.336, 4.728, 5.502], [3.39, 7.519, 6.908], [9.802, 7.763, 10.123], [8.789, 0.762, 0.924], [8.918, 2.684, 5.782], [7.796, 9.233, 4.756]]}}, "run_times": ["melt and quench on the learned potential PET-MAD-S 1.6 (with VASP's single points, to correct its pressure), 6 runs (97 to 101 atoms): 7,468 to 16,866 s each on 4 vCPUs (AMD EPYC).", "r²SCAN+rVV10 relaxation in VASP, 6 runs (97 to 101 atoms): 704 to 4,331 s each on 16 vCPUs (AMD EPYC, Intel Xeon).", "r²SCAN response to a field in VASP, 4 runs (97 to 100 atoms): 1,411 to 2,512 s each on 16 vCPUs (AMD EPYC, Intel Xeon).", "r²SCAN+rVV10 force constants in VASP, 4 runs (97 to 100 atoms): 1,061 to 1,282 s each on 16 vCPUs (AMD EPYC, Intel Xeon).", "r²SCAN+rVV10 elastic constants in VASP, 6 runs (97 to 101 atoms): 1,578 to 3,255 s each on 16 vCPUs (AMD EPYC, Intel Xeon).", "HSE06 levels in VASP, 4 runs (97 to 100 atoms): 176 to 364 s each on 16 vCPUs (AMD EPYC, Intel Xeon).", "r²SCAN optical spectrum in VASP, 4 runs (97 to 100 atoms): 771 to 1,019 s each on 16 vCPUs (AMD EPYC)."]}